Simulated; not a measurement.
{"formula": "TlRuTeO6", "space_group": "P312", "property": "magnetic ground state among collinear orders", "method": {"name": "r²SCAN", "program": "dft", "known_error": "On insulators without a U in our tests, it told rightly whether a magnet has a net moment or is an antiferromagnet in 124 of 135, missed measured ordered moments by 0.4 μB on average, and gave an order to 9 of 22 that really have none. Its competing phases and elements may have used any of our builds. Put on one zero, their energies agreed within 0.13 meV per atom in nine of ten, but about one magnetic run in fifty ended in another state."}, "notes": ["The moments are spins alone, and a site's is that within a sphere whose radius is about 0.4 of its atom's shortest bond. That holds only a third to three quarters of a 4d or 5d ion's spin.", "The values with spin–orbit coupling rest on a further run, with no atom moved and the spins started along c. All the others leave it out.", "The magnetic orders were compared without spin–orbit coupling, which is strong on Ru, and can change which is lowest."], "caution": "Some of these results are doubtful; see the notes after them.", "structure": {"cell": {"a": 5.202, "c": 6.176}, "sites": [["Tl", "1a", 0, 0, 0], ["Ru", "1d", "1/3", "2/3", 0.5], ["Te", "1f", "2/3", "1/3", 0.5], ["O", "6l", -0.0015, 0.3789, 0.6748]], "relaxed_in": "r²SCAN", "starting_structure": "a calculated one from the Alexandria database"}, "values": {"magnetic_order": "antiferromagnetic", "kind_of_order_is_decided_in_this_method": false, "net_moment_μB_per_formula_unit": 0.0, "site_moments_μB": {"Ru": [1.5, -1.5], "O": [0.11, -0.11]}, "with_spin_orbit": {"sizes_of_spin_moments_μB": {"Ru": 1.49}}, "without_it_on_the_same_k_points": {"sizes_of_spin_moments_μB": {"Ru": 1.5}}, "list_of_orders": [{"order": "the ground state's order (spins opposed in 2/3 of the Ru–Ru pairs at 5.20 Å and all at 6.17 Å)", "energy_meV_per_magnetic_atom": -37}, {"order": "spins opposed in 2/3 of the Ru–Ru pairs at 5.20 Å and none at 6.17 Å", "energy_meV_per_magnetic_atom": -35}, {"order": "spins opposed in none of the Ru–Ru pairs at 5.20 Å and all at 6.17 Å", "energy_meV_per_magnetic_atom": -7.2}, {"order": "parallel spins", "energy_meV_per_magnetic_atom": 0}]}, "ground_state": {"method": "r²SCAN", "program": "dft", "energy_above_hull_meV_per_atom": 24}, "notes_on_the_results": {"notes": ["By their coarse meshes of k-points, the list's energies can be several meV off.", "The magnetic order is undecided, since the states that were compared may fill their orbitals differently. The values are for the one that ends lowest. Spins are opposed in 2/3 of the Ru–Ru pairs at 5.20 Å and in all at 6.18 Å. The spins form alternating (101) layers, 3.6 Å apart.", "This is the lowest state found from 13 collinear starts. The list's distances and energies, per Ru, are from rougher runs with fewer k-points, on one structure close to the final one. With the two compared states relaxed and with the full k-points, this state lies 37 meV per Ru below parallel spins.", "The starting structure's symmetry leaves electrons in a partly filled degenerate level, which this order's lower symmetry splits. Parallel spins weren't found with it split alike, so the difference between the two isn't a coupling of spins alone.", "Without a U, the gap in r²SCAN of a compound with moments on an open d shell can be several times too narrow."]}}